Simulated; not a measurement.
{"formula": "Li2CdZrF8", "space_group": "I-4", "property": "spin–orbit splittings at the band edges", "method": {"name": "r²SCAN with spin–orbit coupling", "program": "dft", "known_error": "In our tests on 11 semiconductors with no atom heavier than tellurium, r²SCAN's split-off energies were typically 5% under the measured ones (in Carrier and Wei, arXiv:cond-mat/0403409), while its gaps are usually too narrow, and its spin splittings have had only one test against measurement (Sakano et al., arXiv:1205.3005)."}, "notes": ["The bands, and so the gap, were made self-consistent with spin–orbit coupling, with no atom moved.", "Coordinates of k are in the reciprocal axes of the conventional cell.", "The remaining notes are on the crystal's structure and ground state.", "The gap of a halide in r²SCAN is typically 25 to 35% too narrow, by our tests."], "structure": {"cell": {"a": 5.084, "c": 10.509}, "sites": [["Li", "2a", 0, 0, 0], ["Li", "2c", 0, 0.5, 0.25], ["Cd", "2b", 0, 0, 0.5], ["Zr", "2d", 0, 0.5, 0.75], ["F", "8g", 0.1515, 0.287, 0.912], ["F", "8g", 0.1847, 0.7833, 0.3212]], "relaxed_in": "r²SCAN", "starting_structure": "a calculated one, made by putting other elements into a structure from the Materials Project or the Crystallography Open Database and relaxing it with the learned potential PET-OMat"}, "values": {"r²SCAN_gap_without_the_coupling_eV": 6.69, "r²SCAN_gap_with_the_coupling_eV": 6.68, "valence_top_at": "near k = (0.42, 0.27, 0.44)", "conduction_bottom_at": "zone-boundary point k = (0, 0, 1)", "valence_spin_splitting_meV": 16, "conduction_spin_splitting_meV": 0, "conduction_spin_splitting_coefficient_α_eV_Å": "under 0.05"}, "ground_state": {"method": "r²SCAN", "program": "dft", "energy_above_hull_meV_per_atom": 0, "magnetic_order": "none"}, "notes_on_the_results": {"notes": ["Without the coupling, neither edge is a threefold level that lies clear of the other bands, so no split-off energy is given.", "Spins at the valence edge: the band's two branches lie 16 meV apart. The edge is a valley away from the k-points at which time reversal makes them meet, so it has no linear coefficient.", "Spins at the conduction edge: the band's two branches lie within 1 meV of each other. Near the zone-boundary point k = (0, 0, 1) they have no splitting that is linear in k, or one with a coefficient under 0.05 eV Å. The fit gives about 0.011, which is too small to be resolved here."]}, "run_times": {"this_property": ["r²SCAN+SOC single point with band energies (12 atoms, 75 k-points, with a search for the band edges over many further k-points): 20 s on 16 vCPUs (Intel Xeon)."]}}